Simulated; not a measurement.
{"formula": "C8H6O6Pb", "space_group": "P-1", "property": "relaxed structure and formation energy", "method": {"name": "r²SCAN+rVV10", "program": "our DFT code", "known_error": "On molecular and organic crystals with hydrogen in our tests, none with a Hubbard U, it put 14 formation energies 0.1 eV per atom below their measured enthalpies, and made volumes 5% too small, on average. Its competing phases and elements may have used any of our builds. Put on one zero, their energies agreed within 0.13 meV per atom in nine of ten, but about one magnetic run in fifty ended in another state."}, "notes": ["The values with spin–orbit coupling rest on a further run, with no atom moved. All the others leave it out. In our tests on six compounds, our DFT code and VASP differed by 0.01 eV per atom on average in the coupling's effect on the formation energy.", "The hull is built from a list of measured and predicted phases of these elements, in the same method. Most of those were relaxed by a learned potential and then loosely by DFT, which in a few left the potential's cell as it was.", "Without spin–orbit coupling, which lowers free atoms of Tl, Pb, Bi and Po, the cohesive energy is too high.", "The formation energy leaves out zero-point energy, which matters with so much hydrogen.", "An organic compound can lie far above the hull and still keep, since its bonds change only over high barriers.", "The groups are judged by their atoms' distances, and leave out bonds to metals.", "A label such as H1 counts that element's sites, in the structure's order.", "The formation energy is relative to fcc Pb, H₂ molecules, graphite and O₂ molecules.", "Our list of phases has no other structure of this formula, so none was compared.", "The gap in r²SCAN+rVV10 is typically 20 to 30% too narrow, by our tests."], "structure": {"cell": {"a": 6.567, "b": 7.854, "c": 8.141, "alpha": 79.14, "beta": 82.37, "gamma": 85.77}, "sites": [["Pb", "2i", 0.0583, 0.0881, 0.2128], ["H", "2i", 0.1621, 0.5801, 0.6995], ["H", "2i", 0.2514, 0.5712, 0.9398], ["H", "2i", 0.2617, 0.7234, 0.0425], ["H", "2i", 0.3545, 0.0674, 0.608], ["H", "2i", 0.3665, 0.4967, 0.1978], ["H", "2i", 0.4684, 0.7807, 0.8095], ["C", "2i", 0.2161, 0.7471, 0.3795], ["C", "2i", 0.2133, 0.2486, 0.8586], ["C", "2i", 0.219, 0.493, 0.6139], ["C", "2i", 0.2505, 0.3164, 0.6742], ["C", "2i", 0.2575, 0.5585, 0.4426], ["C", "2i", 0.3212, 0.2041, 0.563], ["C", "2i", 0.331, 0.4472, 0.3312], ["C", "2i", 0.3637, 0.2707, 0.3918], ["O", "2i", 0.1579, 0.8471, 0.4814], ["O", "2i", 0.1779, 0.0874, 0.9077], ["O", "2i", 0.2162, 0.348, 0.9622], ["O", "2i", 0.2365, 0.802, 0.2202], ["O", "2i", 0.2701, 0.6963, 0.928], ["O", "2i", 0.4337, 0.1587, 0.2851]], "relaxed_in": "r²SCAN+rVV10", "before_relaxation": {"source": "a measured one from the Crystallography Open Database", "space_group": "P-1", "cell": {"a": 6.86, "b": 7.931, "c": 8.237, "alpha": 78.54, "beta": 82.11, "gamma": 86.25}, "sites": [["Pb", "2i", 0.0621, 0.0822, 0.2113], ["H", "2i", 0.1693, 0.5647, 0.6886], ["H", "2i", 0.2644, 0.5963, 0.9187], ["H", "2i", 0.2816, 0.7084, 0.0227], ["H", "2i", 0.3393, 0.0891, 0.6061], ["H", "2i", 0.3526, 0.493, 0.221], ["H", "2i", 0.4814, 0.7919, 0.7884], ["C", "2i", 0.2082, 0.7467, 0.3806], ["C", "2i", 0.2117, 0.2476, 0.8591], ["C", "2i", 0.2169, 0.4924, 0.6148], ["C", "2i", 0.2512, 0.317, 0.6747], ["C", "2i", 0.254, 0.5587, 0.4446], ["C", "2i", 0.3199, 0.2062, 0.5658], ["C", "2i", 0.3263, 0.449, 0.3348], ["C", "2i", 0.3592, 0.2738, 0.3951], ["O", "2i", 0.1498, 0.8422, 0.4817], ["O", "2i", 0.1727, 0.0881, 0.9082], ["O", "2i", 0.2145, 0.3461, 0.9604], ["O", "2i", 0.2297, 0.8026, 0.2243], ["O", "2i", 0.2734, 0.7002, 0.9238], ["O", "2i", 0.4321, 0.1609, 0.2814]]}}, "values": {"formation_energy_eV_per_atom": -0.682, "energy_above_hull_meV_per_atom": 140, "cohesive_energy_eV_per_atom": 5.25, "band_gap_eV": 2.97, "gap_is_direct": false, "least_direct_gap_eV": 3.0, "density_g_per_cm3": 3.3, "volume_Å3_per_atom": 9.72, "magnetic_order": "none", "formation_energy_with_spin_orbit_eV_per_atom": -0.666, "band_gap_with_spin_orbit_eV": 2.93, "least_direct_gap_with_spin_orbit_eV": 2.98, "covalent_groups_of_non_metals_per_formula_unit": {"C8H4O5": 1, "H2O": 1}, "dimensions_of_bonding": 2, "is_polar": false, "nearest_neighbours_Å": {"H–O": 0.98, "H–C": 1.08, "C–O": 1.25, "C–C": 1.39, "Pb–O": 2.45}, "neighbours": {"Pb": "8 O at 2.45 to 2.87 Å", "H1, H4 and H5": "1 C at 1.08 Å", "H2": "1 O at 0.98 Å, facing 1 O at 1.76 Å (O–H···O 180°)", "H3 and H6": "1 O at 0.99 to 1.00 Å, facing 1 O at 1.62 to 1.66 Å (O–H···O 166 to 171°)", "C1 and C2": "2 O at 1.25 to 1.28 Å (121° apart) and 1 C at 1.49 Å", "C3, C6 and C7": "1 H at 1.08 Å and 2 C at 1.39 Å (C–C–C 119 to 120°)", "C4 and C5": "3 C at 1.39 to 1.49 Å", "C8": "1 O at 1.36 Å and 2 C at 1.39 Å", "O1 and O2": "1 C at 1.25 to 1.28 Å and 2 Pb at 2.50 to 2.81 Å", "O3": "1 C at 1.25 Å and 1 Pb at 2.75 Å (C–O–Pb 89°)", "O4": "1 C at 1.28 Å and 1 Pb at 2.45 Å (C–O–Pb 100°)", "O5": "2 H at 0.98 and 0.99 Å (108° apart) and 1 Pb at 2.87 Å", "O6": "1 H at 1.00 Å, 1 C at 1.36 Å and 1 Pb at 2.73 Å (C–O–Pb 97°)"}, "shortest_distances_of_other_pairs_Å": {"Pb–C": 2.95}, "lowest_mixture_of_other_formulas": [{"formula": "H2O", "space_group": "R-3", "share_of_atoms": 0.429, "formation_energy_eV_per_atom": -1.067, "structure_is_from": "the Materials Project"}, {"formula": "C", "share_of_atoms": 0.333}, {"formula": "PbCO3", "space_group": "Pnma", "share_of_atoms": 0.238, "formation_energy_eV_per_atom": -1.531, "structure_is_from": "the Materials Project"}], "energy_above_that_mixture_meV_per_atom": 140}, "measured": ["Measured at an unlisted temperature: a = 6.860 Å, b = 7.931 Å, c = 8.237 Å, α = 78.54°, β = 82.11° and γ = 86.25° (Zhang et al., Journal of Solid State Chemistry, 2014; COD 1562459). The relaxed volume is 6.1% smaller. In the measured cell, the relaxed fractional coordinates put every atom but H within 0.07 Å of its measured place, and every H within 0.25 Å. A measured place of H is often rough, above all where it was found with X-rays, which hardly see H and put it too near the atom that it is bonded to. One C atom's nearest O in the measured crystal lies at 1.44 Å, and in the relaxed one those two lie 1.36 Å apart. Either the calculation or the measurement may be at fault, since published coordinates are often much less sure than the cell.", "Measured: volume 10.35 Å³/atom (293 K, diffraction)."], "notes_on_the_results": {"notes": ["DFT reaches this structure both by itself and after a learned potential has taken the relaxation's first steps. No distortion of lower symmetry was looked for, except any that an order of spins or orbitals brings, so the crystal may be unstable against one.", "Its volume ends 6% smaller than in the measured structure from which it began. The calculation leaves out thermal and zero-point expansion.", "Through its 8 O, Pb shares edges with 2 Pb. That count leaves out C.", "The strongest bonds, judged by their lengths, form layers and separate H₂O groups, and the shortest contact between those is H–O at 1.62 Å. Between atoms other than H it is O–O at 2.60 Å.", "No moments survive from a start with parallel spins.", "The band gap is indirect, from the zone-boundary point k = (0, 0.5, 0.5) to a point near k = (0.51, 0.16, 0.34). The least direct gap lies at the zone-boundary point k = (0.5, 0, 0.5). Here k is in the reciprocal axes of the conventional cell."]}, "run_times": {"relaxation_and_ground_state": ["The learned potential PET-MAD, first guess at the structure, which DFT may not use (42 atoms): 15 s on 4 vCPUs (Intel Xeon).", "Our DFT code, r²SCAN+rVV10 single point, 3 runs (42 atoms): from 9 s (18 k-points) to 12 s (24 k-points, spin-polarised) on 16 vCPUs (AMD EPYC), summing to 31 s.", "Our DFT code, r²SCAN+rVV10 relaxation, 4 runs (42 atoms): from 14 s (18 k-points, 7 steps) to 30 s (24 k-points, 14 steps) on 16 vCPUs (AMD EPYC), summing to 86 s.", "Our DFT code, r²SCAN+rVV10 single point with band energies, 3 runs (42 atoms, 30 k-points): from 13 s (bands at 15 k-points) to 25 s (bands at 125 k-points) on 16 vCPUs (AMD EPYC), summing to 53 s.", "Our DFT code, r²SCAN+rVV10+SOC single point with band energies (42 atoms, 18 k-points, bands at 15 k-points): 33 s on 16 vCPUs (AMD EPYC).", "Together these used 55 vCPU-minutes."]}}